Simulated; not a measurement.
{"film": "amorphous InGaZnO₄ (cooled at 3 K/ps)", "defect": "one N in place of an O", "series": "N atoms in place of O in amorphous InGaZnO₄ (cooled at 3 K/ps), from site to site", "method": "Plane-wave PAW DFT in our DFT code, at the one k-point (¼, ¼, ¼) and at the film's own fixed lattice. r²SCAN found the structures, with the middle of a smooth cutoff at 330 eV in the searches and then at 540 eV. HSE06, DD-PBE0 and HISS are single points at those structures, at 510 eV. DD-PBE0 has 1/ε∞ = 0.275 of exact exchange, by the film's calculated ε∞, and HISS is a double range-separated hybrid. An even number of electrons was relaxed without spin, and then tested for a lower magnetic state in r²SCAN, but not in the hybrids. \"HSE06, relaxed\" is no single point, but has each structure converged again in HSE06. At each charge DFT relaxed starting structures about the site. Where a first round of those gave a form of the wanted sort, with an even number of electrons, a learned potential proposed more. The lowest form of that sort was taken, which needn't be the lowest in the cell. Where hops were searched, it then settled, step by step, into any lower minimum that it reaches with its charge kept, either over less than 0.2 eV or, if that minimum is no hop away, by a way no higher than its lowest hop. The film wasn't annealed about it. At −1 it's the ion N³⁻ at the chosen O's site, or within 2.5 Å of it. At 0 that N has one hole, and at +1 it's bonded to a neighbouring O, wherever the two then lie. A lone N with two holes, or one that is bonded to several O, wasn't searched. A single hole counts as trapped if two atoms have at least 0.45 of its spin in r²SCAN, by Hirshfeld's moments. r²SCAN tends to spread a hole, and to distort the film too little about it. It may find none where a hybrid would, and the hybrids' single points may bind one too weakly. That, or a missed form, would make the correlation energy U too low. A formation energy has the Fermi level at the same method's conduction edge, counts N from ½N₂ and O from ½O₂ at rest, and has Kumagai and Oba's correction for a charge's images. A level (q/q′) is the Fermi level at which those charges' lowest forms tie. Unless they say otherwise, levels are counted from the same method's conduction edge in the perfect cell, with its atoms at rest, so a positive one is in the band. The valence edge is that cell's highest filled level, and a level under it means that the holes would rather be in the band. Two charges' forms may lie at different places, and what is calculated from both then includes the energy of that move. The edges are from a 2×2×2 mesh through Γ. Electrons that spread over more than a quarter of the atoms are the band's, and give no value. Atoms' charges and spins, lengths and harmonic wavenumbers are r²SCAN's, the last with all but the defect's own atoms held. A free energy adds the ideal gases, those atoms' modes and an O₂'s spin states, less the chosen O's three modes for each O of the film that those atoms include or replace, and no other change in the film's vibrations or edges. To see whether the glass itself had relaxed, each of r²SCAN's forms was undone and relaxed, which can miss a gain. A form one hop away wasn't, and may include one. It's the end of a hop that was recorded, and others may end lower. In, Ga and Zn count as bonded to O, F or N within 2.65, 2.35 and 2.5 Å, and to Cl within 0.35 more. Two anions are bonded within 2.1 Å, or 2.3 with Cl. A metal's count of O leaves out an added O₂. Its bond to O is broken or made if it passes that length by 0.15 Å on both sides. Coordinates are in Å from the middle of the defect's anions, or from the O that has most of a lone hole, as are a form's distances to the chosen site and to other forms. The film's change leaves out any atom that is added or taken out, with its bonds.", "film's_making": "The film is modelled by 8 cubic, periodic and stoichiometric cells of 168 atoms, with no surface and no hydrogen of their own. A learned potential cooled each from a melt, at 3 K/ps from 1,900 to 700 K, at no pressure. r²SCAN relaxed the cells to zero pressure, though a cube keeps a shear stress of about 1 GPa, and aged them: it put a vacancy (neutral, and +2) or a proton at each O, or a hydride beside each metal atom, relaxed, undid that and relaxed again, and kept any form that was over 0.04 eV lower with no O–O or metal–metal bond. A wider search can still find lower ones. A sputtered or ALD film isn't made so, and its structure may differ.", "known_errors": "At 30 sites of ten such defects in three compositions, r²SCAN's search was repeated with up to twice the starts and other random shakes. Of their 55 forms, 51 kept their energy within 0.05 eV. The other four differed by 0.3 to 0.5 eV (20 to 35% of r²SCAN's mean gap), two each way, so a search can miss a lower form. In cells four times as large, relaxed again in r²SCAN at the lower cutoff and with no new search, 55 formation energies moved by 0.13 eV, and 39 levels by 0.12 (root mean squares; both about 9% of that gap). Those of charged added O, of two holes and of two trapped electrons moved by up to 0.5. At the same structures, 16 r²SCAN levels differed in VASP by 0.04 eV, and 47 formation energies by 0.08 (root mean squares; 3 and 6% of that gap). From each method's conduction edge, 27 two-electron levels of added O, and of N, F or Cl in an O's place, lay on average 0.60 eV higher in r²SCAN than in the RPA with G₀W₀'s edge, and 0.42 higher in HSE06 (20 and 14% of G₀W₀'s gap). DD-PBE0's and HISS's differed from the RPA's by 2 and 4% of it (root mean squares).", "lab_check": "No energy or level of this defect in an amorphous film was compared with a measurement, so those and their trends with composition are unchecked. In crystals, the enthalpies of making Zn₃N₂, GaN and InN from their metals' oxides and N₂, with O₂ given off, were compared with measured ones, at 298 K and with r²SCAN's harmonic modes. HSE06's were 8% too low (0.39 eV for each N; a root mean square), which misses our bar of 0.2 eV, DD-PBE0's 8%, r²SCAN's 6% and HISS's 3%. HSE06's changes between metals were off by 22% of the measured changes, within our bar of 50%. In crystalline ZnO, the (0/−1) level's depth under the conduction edge was compared with a measured optical threshold. HSE06's was 45% too shallow (0.95 eV), which misses our bar of 0.3 eV, r²SCAN's 72%, DD-PBE0's 30% and HISS's 27%, though a threshold can overstate a level's depth. There HSE06 puts most of the neutral form's hole on N, as is observed. The level's change between oxides is unchecked. HSE06's gap of amorphous InGaZnO₄ is 21% under measured ones, and DD-PBE0's and HISS's are 8 to 9% over.", "cell": {"atoms": "In24 Ga24 Zn24 O96", "side_Å": 12.76, "film's_density_g/cm³": 5.88}, "site": "cell 4, site 108 (GaZn3), an O that was chosen at random, apart from its cell's others", "that_O_in_the_perfect_film": {"its_metals_(and_how_many_O_each_has)": "Ga at 1.85 Å (4 O), Zn at 2.03 Å (4 O), Zn at 2.07 Å (4 O), Zn at 2.09 Å (4 O)", "Bader_charge_e": -1.3, "electron's_potential_energy_over_the_mean_at_O_eV": -0.24, "atoms_within_3.5_Å_of_it_xyz": "O 0.00 0.00 0.00; Ga -0.53 0.47 1.71; Zn -0.67 -1.79 -0.67; Zn -0.49 1.12 -1.67; Zn 1.78 -1.08 0.11; O 2.02 -0.99 -1.79; O 0.67 -2.75 0.62; O -1.32 -1.13 2.33; O -2.22 1.61 -1.05; O 1.16 2.05 -2.06; O 0.80 0.90 2.91; O -2.56 -1.65 -1.07; O -0.92 -0.29 -3.08; O -1.82 1.66 2.17; O 2.84 -0.92 1.71; Ga -3.34 0.16 -0.87; O 3.12 1.38 -0.54"}, "cell's_gap_eV": {"r²SCAN": 1.55, "HSE06": 2.65, "DD-PBE0": 3.59, "HISS": 3.59, "HSE06, relaxed": 2.69}, "calculated_static_permittivity_in_the_correction": 12.8, "charges": [{"charge": "+1", "starting_structures": "33", "it_is": "N bonded to an O", "bonds": ["O–N at 1.491 Å"], "its_anions": [{"atom": "O", "its_metals_(and_how_many_O_each_has)": "Zn at 1.98 Å (4 O), In at 2.23 Å (5 O)", "Bader_charge_e": -0.88}, {"atom": "N", "its_metals_(and_how_many_O_each_has)": "Ga at 1.90 Å (3 O), Zn at 2.01 Å (3 O), Zn at 2.01 Å (3 O)", "Bader_charge_e": -0.88}], "from_the_chosen_site_Å": 0.86, "film's_change": {"furthest_move": "O by 1.62 Å", "move_over_0.5_Å": "7 O, 6 Zn and 1 Ga", "bonds_broken": "1 In–O, 3 Ga–O and 5 Zn–O", "bonds_made": "7 Zn–O"}, "atoms_within_3.5_Å_xyz": "O 0.19 0.59 -0.41; N -0.19 -0.59 0.41; Ga -0.77 -0.17 2.17; Zn -1.18 0.96 -1.79; Zn 1.37 -1.84 0.60; Zn -0.96 -2.04 -0.75; In 1.56 2.19 0.33; O 1.90 -1.83 -1.27; O -2.73 0.97 -0.70; O 2.91 0.67 -0.20; O -1.34 -0.96 -2.58; Ga 2.51 -0.22 -1.84; O 0.21 2.84 1.74; O 1.21 0.18 -3.14", "its_own_atoms'_wavenumbers_cm⁻¹": [838, 665, 515, 434, 349, 259], "highest_filled_Kohn–Sham_level,_where_it's_over_the_valence_edge_and_lies_at_the_defect,_from_the_conduction_edge_eV": {"r²SCAN": -0.93, "HSE06": -1.95, "DD-PBE0": -2.88, "HISS": -2.86}, "formation_energy_eV": {"r²SCAN": 5.15, "HSE06": 5.32, "DD-PBE0": 5.75, "HISS": 5.95}, "of_which_the_images'_correction_in_r²SCAN_eV": 0.09, "to_add_for_a_free_energy_eV": {"against": "1 bar of N₂ and 0.2 bar of O₂"}}, {"charge": "0", "starting_structures": "7, of which 1 shared their charge with a band, or had no bond to hold it", "its_anions": [{"atom": "N", "its_metals_(and_how_many_O_each_has)": "Ga at 1.86 Å (3 O), Zn at 1.92 Å (3 O), Zn at 1.97 Å (3 O)", "Bader_charge_e": -1.15, "spin": 0.77}], "atoms_with_at_least_0.1_of_the_hole's_spin": [{"atom": "N", "its_metals_(and_how_many_O_each_has)": "Ga at 1.86 Å (3 O), Zn at 1.92 Å (3 O), Zn at 1.97 Å (3 O)", "Bader_charge_e": -1.15, "spin": 0.77, "is_the_defect's_own_atom": true}], "from_the_chosen_site_Å": 0.24, "film's_change": {"furthest_move": "Zn by 1.03 Å", "move_over_0.5_Å": "3 Zn and 1 O", "bonds_broken": "2 Ga–O and 3 Zn–O", "bonds_made": "4 Zn–O"}, "atoms_within_3.5_Å_xyz": "N 0.00 0.00 0.00; Ga -0.51 0.68 1.66; Zn -0.67 -1.19 -1.34; Zn 1.73 -0.94 0.03; O -1.27 -0.97 2.24; O 2.06 -0.85 -1.90; O 1.11 2.04 -2.11; O 1.21 -2.79 0.73; O -2.24 1.87 -1.29; O 0.75 1.09 2.95; Zn -0.80 1.91 -2.51; O -2.65 -1.43 -1.34; Zn 0.04 -2.44 2.23; O 2.84 -0.69 1.62; O -1.81 1.85 2.12; O -1.01 -0.07 -3.22; O -0.03 -2.86 -1.96; Ga -3.31 0.39 -1.04", "formation_energy_eV": {"r²SCAN": 4.61, "HSE06": 4.69, "DD-PBE0": 4.68, "HISS": 4.67, "HSE06, relaxed": 4.68}}, {"charge": "−1", "starting_structures": "23", "it_is": "a nitride ion", "its_anions": [{"atom": "N", "its_metals_(and_how_many_O_each_has)": "Ga at 1.84 Å (3 O), Zn at 1.92 Å (3 O), Zn at 1.96 Å (3 O), Zn at 1.97 Å (3 O)", "Bader_charge_e": -1.56}], "from_the_chosen_site_Å": 0.02, "film's_change": {"furthest_move": "O by 0.61 Å", "move_over_0.5_Å": "1 O", "bonds_broken": "1 Zn–O", "bonds_made": "1 Zn–O"}, "atoms_within_3.5_Å_xyz": "N 0.00 0.00 0.00; Ga -0.53 0.44 1.71; Zn -0.68 -1.52 -0.97; Zn 1.68 -1.01 0.15; Zn -0.46 1.18 -1.51; O 2.11 -0.99 -1.77; O -1.30 -1.18 2.39; O -2.29 1.66 -1.17; O -0.93 -0.36 -3.01; O 1.18 2.09 -2.08; O 0.73 0.90 3.02; O 1.19 -2.95 0.87; O -1.83 1.63 2.22; O -2.63 -1.66 -1.15; O 2.84 -0.86 1.73; Ga -3.35 0.19 -0.90; O 3.15 1.40 -0.54", "its_own_atoms'_wavenumbers_cm⁻¹": [740, 579, 452], "highest_filled_Kohn–Sham_level,_where_it's_over_the_valence_edge_and_lies_at_the_defect,_from_the_conduction_edge_eV": {"r²SCAN": -0.81, "HSE06": -1.78, "DD-PBE0": -2.69, "HISS": -2.59, "HSE06, relaxed": -1.83}, "formation_energy_eV": {"r²SCAN": 3.8, "HSE06": 3.6, "DD-PBE0": 3.22, "HISS": 3.34, "HSE06, relaxed": 3.57}, "of_which_the_images'_correction_in_r²SCAN_eV": 0.12, "to_add_for_a_free_energy_eV": {"against": "1 bar of N₂ and 0.2 bar of O₂", "100 °C": -0.04}}], "between_the_charges'_forms_in_r²SCAN_Å": {"+1 and 0": 1.1, "+1 and −1": 0.9, "0 and −1": 0.2}, "levels_from_the_conduction_edge_eV": {"(+1/−1)": {"r²SCAN": -0.67, "HSE06": -0.86, "DD-PBE0": -1.26, "HISS": -1.3}, "(+1/0)": {"r²SCAN": -0.54, "HSE06": -0.63, "DD-PBE0": -1.07, "HISS": -1.28}, "(0/−1)": {"r²SCAN": -0.8, "HSE06": -1.08, "DD-PBE0": -1.45, "HISS": -1.33, "HSE06, relaxed": -1.11}}, "those_levels_over_the_valence_edge_eV": {"(+1/−1)": {"r²SCAN": 0.87, "HSE06": 1.79, "DD-PBE0": 2.33, "HISS": 2.29}, "(+1/0)": {"r²SCAN": 1.01, "HSE06": 2.02, "DD-PBE0": 2.52, "HISS": 2.31}, "(0/−1)": {"r²SCAN": 0.74, "HSE06": 1.57, "DD-PBE0": 2.14, "HISS": 2.27, "HSE06, relaxed": 1.59}}, "correlation_energy_U,_the_second_electron's_level_less_the_first's_eV": {"r²SCAN": -0.26, "HSE06": -0.45, "DD-PBE0": -0.38, "HISS": -0.04}, "stablest_of_these_charges_at_the_conduction_edge,_before_any_hop": {"r²SCAN": "−1", "HSE06": "−1", "DD-PBE0": "−1", "HISS": "−1"}, "those_methods_agree_on_it": true, "formation_energy_of_this_site's_bare_vacancy,_before_any_settling_elsewhere,_by_charge_eV": {"+2": {"r²SCAN": 3.41, "HSE06": 3.59, "DD-PBE0": 4.44, "HISS": 4.78, "HSE06, relaxed": 3.64}, "0": {"r²SCAN": 4.1, "HSE06": 3.97, "DD-PBE0": 4.05, "HISS": 4.5, "HSE06, relaxed": 3.96}}, "energy_of_filling_it_from_½N₂,_with_electrons_at_the_conduction_edge_eV": {"from charge 0 to −1": {"r²SCAN": -0.29, "HSE06": -0.37, "DD-PBE0": -0.82, "HISS": -1.16, "HSE06, relaxed": -0.39}, "from charge +2 to −1": {"r²SCAN": 0.39, "HSE06": 0.01, "DD-PBE0": -1.21, "HISS": -1.44, "HSE06, relaxed": -0.08}}, "notes": ["At charge +1, relaxing in HSE06 led to another structure, with a move of 0.6 Å, so that has no value.", "At charge 0, the film doesn't go back once the defect is undone, but in r²SCAN stays 0.06 eV over where it began."], "note_on_the_runs": "A run of rough relaxations has up to four, with the time of all and the steps of the longest.", "run_times": ["rough r²SCAN relaxations of a search, in our DFT code, 44 runs (168 atoms): 98 to 2,466 s each on 4 vCPUs (AMD EPYC, Intel Xeon).", "relaxations with a learned potential, and not DFT, 2 runs (168 atoms): 5 to 6 s each on one shared H100.", "r²SCAN relaxation and single point, in our DFT code, 6 runs (168 atoms): 195 to 494 s each on 8 vCPUs (AMD EPYC, AMD EPYC 9755).", "single points in HSE06, DD-PBE0, HISS, with the search for lower states, in our DFT code, 3 runs (168 atoms): 49 to 105 s each on one H100.", "HSE06 relaxation and single point, in our DFT code, 3 runs (168 atoms): 23 to 45 s each on one H100.", "r²SCAN force constants by finite differences, in our DFT code, 3 runs (168 atoms): 287 to 640 s each on 8 vCPUs (AMD EPYC, AMD EPYC 9755, Intel Xeon).", "the molecule N₂ in each method, with its modes, in our DFT code (2 atoms): 189 s on 8 vCPUs (AMD EPYC).", "the molecule O₂ in each method, in our DFT code (2 atoms): 256 s on 8 vCPUs (AMD EPYC).", "rough r²SCAN relaxations of a search, in our DFT code (168 atoms): 49 s on 8 vCPUs (AMD EPYC).", "single points in HSE06, DD-PBE0, HISS, with the search for lower states, in our DFT code (168 atoms): 43 s on one H200.", "HSE06 relaxation and single point, in our DFT code (168 atoms): 19 s on one H200.", "single points in r²SCAN, HSE06, DD-PBE0, HISS, with the search for lower states, in our DFT code (168 atoms): 173 s on one H200.", "single points in HSE06, with the search for lower states, in our DFT code (168 atoms): 38 s on one H200."]}